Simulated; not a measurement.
{"formula": "KTlHfTe3", "space_group": "P2_1/m", "property": "orbital make-up of the electronic states", "method": {"name": "r²SCAN+rVV10, with Löwdin's projections of the states", "program": "our DFT code", "known_error": "In our tests on 61 crystals, our DFT code and VASP agreed within 0.05 eV on a centre and 1 point on a share nine times in ten, but another choice of orbitals often changes a share by 10 to 60% of itself, and typically moves a centre by 0.1 eV, or by 0.3 for an early metal's d and 0.7 for a metal's p."}, "notes": ["Our DFT code projects the states on free atoms' orbitals, made orthogonal by Löwdin's method, and our own script averages over energy, so counts and shares are approximate.", "A shell's centre is the mean energy of the middle 80% of its filled states, over all its element's atoms, and its marks are the means around their 10% and 90% points. Its count includes its share of the bonds, so a formally empty shell has one too.", "Energies are from the valence-band top, and states are counted down to −17 eV. A shell may have gaps between its marks, so its centre is a mean and needn't be a level. Weight in a distant band can pull a mark far out, and the centre too.", "The shares of the highest filled and the lowest empty state are means over any states that are degenerate with them. Those within 0.3 eV can differ, since a flatter band nearby can outweigh that state.", "The rest of the states lies in shells that aren't named, such as most elements' outer s, or in no orbital, as between the atoms. Most metals' empty p shells aren't projected on, so their neighbours' counts and shares take in part of that weight.", "These states are calculated without spin–orbit coupling, which would split Hf 5d, Te 5p and Tl 6p.", "The remaining notes are on the crystal's structure and ground state.", "Without spin–orbit coupling, a narrow gap in r²SCAN+rVV10 of a compound of Sb, Te, Hg or Tl can be too wide as well as too narrow."], "values": {"filled_shells": {"K 3p": {"electrons_per_atom": 6.0, "centre_eV": -14.42, "lower_mark_eV": -14.5, "upper_mark_eV": -14.4}, "Tl 6s": {"electrons_per_atom": 1.9, "centre_eV": -5.09, "lower_mark_eV": -6.7, "upper_mark_eV": -1.3}, "Tl 6p": {"electrons_per_atom": 1.1, "centre_eV": null, "lower_mark_eV": null, "upper_mark_eV": -1.3}, "Hf 5d": {"electrons_per_atom": 2.7, "centre_eV": null, "lower_mark_eV": null, "upper_mark_eV": -1.3}, "Te 5s": {"electrons_per_atom": 1.7, "centre_eV": -10.94, "lower_mark_eV": -11.8, "upper_mark_eV": -9.1}, "Te 5p": {"electrons_per_atom": 4.6, "centre_eV": -2.43, "lower_mark_eV": -4.4, "upper_mark_eV": -0.9}}, "shares_within_0.3_eV_of_the_valence_band_top_percent": {"Te 5p": 65, "Hf 5d": 16, "Tl 6s": 13, "Tl 6p": 2, "the rest": 3}, "shares_within_0.3_eV_of_the_conduction_band_bottom_percent": {"Hf 5d": 74, "Te 5p": 13, "Tl 6p": 2, "Tl 6s": 1, "Te 5s": 1, "the rest": 9}, "shares_of_the_highest_filled_state_percent": {"Te 5p": 61, "Hf 5d": 20, "Tl 6s": 14, "Tl 6p": 2, "the rest": 3}, "shares_of_the_lowest_empty_state_percent": {"Hf 5d": 76, "Te 5p": 9, "Tl 6p": 2, "Te 5s": 1, "the rest": 11}}, "structure": {"cell": {"a": 8.482, "b": 4.21, "c": 11.324, "beta": 95.69}, "sites": [["K", "2e", 0.2467, 0.25, 0.4806], ["Tl", "2e", 0.9384, 0.25, 0.8558], ["Hf", "2e", 0.5933, 0.25, 0.1699], ["Te", "2e", 0.3102, 0.25, 0.9868], ["Te", "2e", 0.5608, 0.25, 0.7063], ["Te", "2e", 0.8841, 0.25, 0.3059]], "relaxed_in": "r²SCAN+rVV10", "starting_structure": "a calculated one from the Open Quantum Materials Database"}, "ground_state": {"method": "r²SCAN+rVV10", "program": "our DFT code", "energy_above_hull_meV_per_atom": 0, "magnetic_order": "none"}, "notes_on_the_results": {"notes": ["Part of Tl 6p lies far down, among the s bands, which pull its lower mark down to −11.2 eV, and can pull its centre too, which comes out at −4.30 eV, so neither is given as a value.", "Part of Hf 5d lies far down, among the s bands, which pull its lower mark down to −8.5 eV, and can pull its centre too, which comes out at −3.00 eV, so neither is given as a value.", "The highest energy at which K 3p holds most of the states is −14.37 eV, and the next band begins 0.90 eV above that."]}, "run_times": {"this_property": ["Our DFT code, r²SCAN+rVV10 single point with density of states (12 atoms, 84 k-points, 455-point k-mesh for the density of states): 60 s on 16 vCPUs (Intel Xeon)."]}}